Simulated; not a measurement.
{"material": "ZrCu₅ on CdZnTe₂(001)", "family": "metallic compounds on III–V and II–VI semiconductors", "design": {"semiconductor": "CdZnTe2", "face": "(001)", "contact": "ZrCu5"}, "name": "ZrCu₅ on CdZnTe₂(001)", "semiconductor": "CdZnTe2", "semiconductor_face": "(001)", "contact": "ZrCu5", "contact_structure": "relaxed from COD 1524372", "contact_space_group": "F-43m", "spin": "none, so any magnetic order is left out", "terminating_element": null, "segregated_element": null, "method": "Periodic cells of alternating semiconductor and contact, each with two interfaces and its own orientation of the contact, which takes the strain. The learned potential PET-MAD chose each cell's endings and arrangement. Our DFT code then relaxed all but the semiconductor's middle in r²SCAN (PAW, 480 eV). A barrier joins r²SCAN's Fermi level to the bulk's HSE06 band edges through the electrostatic potential in that middle, with spin–orbit coupling in the valence edge. It and the interface energy are means of the cell's two interfaces. The interface energy is against the bulk semiconductor and the strained contact, whose strain energy is the learned potential's, at the chemical potentials given, which are in the middle of any range that is left free, and against the pure element for any added atoms. That with no reservoir has each cell at the potentials that favour it least, of those that the two crystals allow with the difference between the two mixed elements held as given. A relaxation has settled once its forces are under 0.12 eV/Å and the next step promises under 0.03 eV, or once they are under 0.35 eV/Å and two steps have gained under 0.03 eV.", "check_against_measurements": {"summary": "This method failed its comparison with measurements on such contacts. Against 47 published barriers of cleanly laid contacts on III–V crystals, nearly all pure metals and two on an antimony-covered face, it was 0.30 eV off (root mean square), and 0.19 eV too low on average. The difference between two contacts on one crystal was 0.22 eV off, which is worse than the 0.17 eV of predicting none, though the difference between two semiconductors under one metal did beat that. These compounds, the ordered alloys and interface energies are unchecked. So these values are this method's, and aren't known to be a real contact's.", "properties": {}}, "notes": ["every interface is clean and at 0 K; the search lets the outer 3 to 4 Å of each crystal mix, which for a reactive metal can take up most or all of the contact, as that may be only 11 Å thick", "the search is short and can miss the lowest arrangement, and the barriers have no image lowering or band bending", "the k-mesh is shifted to leave out the zone's centre, so states at a band's very edge aren't sampled; a negative barrier means that the Fermi level lies in the band, and its size is rough", "VASP supplied the band edges' small steps from the k-mesh to the true extrema, and the spin–orbit shift", "the two mixed elements' chemical potentials differ as the energies of formation of CdTe and ZnTe do, or as nearly as the contact allows", "CdZnTe₂ is an ordered crystal, which stands for the alloy with equal parts", "a parent compound's calculated gap is 0.2 to 0.4 eV too narrow, so this crystal's is probably narrower than the real alloy's", "the comparison with measurements above has no II–VI crystal; in a separate one, electron barriers on ZnS, ZnTe and CdTe were nearly 0.4 eV too low"], "caution": "Some of these results are doubtful; see the notes after them.", "electron_barrier_eV": 0.83, "hole_barrier_eV": 0.64, "hse06_band_gap_eV": 1.48, "interface_energy_J_per_m2": 0.53, "interface_energy_with_no_reservoir_J_per_m2": 1.01, "values_are": "means over the cells", "cells_without_a_result": 0, "barrier_standard_error_eV": 0.13, "barrier_standard_error_is": "from the difference between a cell's two interfaces", "chemical_potentials_against_the_elements_eV": {"Cd": -0.56, "Zn": -0.56, "Te": -0.56, "Zr": -0.41, "Cu": -0.08}, "cells": [{"contact_face": "(100)", "contact_strains_percent": [3.5, 3.5], "area_angstrom2": 99.8, "formula": "Cd19Cu80Te46Zn20Zr21", "electron_barrier_eV": 0.87, "hole_barrier_eV": 0.6, "interface_energy_J_per_m2": 0.5, "rough_electron_barriers_at_the_semiconductors_upper_and_lower_faces_from_the_field_in_its_middle_eV": [0.6, 1.14], "depth_of_the_deepest_atom_whose_bonding_differs_from_the_bulks_angstrom": 3.5, "k_mesh": [4, 4, 1], "largest_force_eV_per_angstrom": 0.087, "relaxation_settled": true, "thickest_mixed_layer_angstrom": 0.6, "contact_atoms": 101, "contact_atoms_over_3.6_angstrom_from_the_semiconductors": 70, "structure_from_the_learned_potential": {"lattice_angstrom": [[4.468, 8.936, 0.0], [-8.936, 4.468, 0.0], [2.126, -5.956, 41.469]], "species": ["Zr", "Zr", "Zr", "Zr", "Cu", "Cu", "Cu", "Cu", "Cu", "Cu", "Cu", "Cu", "Cu", "Cu", "Cu", "Cu", "Cu", "Cu", "Cu", "Cu", "Cu", "Cu", "Cu", "Cu", "Zr", "Zr", "Zr", "Zr", "Te", "Te", "Cd", "Te", "Te", "Te", "Zr", "Cd", "Cd", "Cd", "Te", "Te", "Te", "Te", "Te", "Zn", "Zn", "Zn", "Zn", "Zn", "Te", "Te", "Te", "Te", "Te", "Cd", "Cd", "Cd", "Cd", "Cd", "Te", "Te", "Te", "Te", "Te", "Zn", "Zn", "Zn", "Zn", "Zn", "Te", "Te", "Te", "Te", "Te", "Cd", "Cd", "Cd", "Cd", "Cd", "Te", "Te", "Te", "Te", "Te", "Zn", "Zn", "Zn", "Zn", "Zn", "Te", "Te", "Te", "Te", "Te", "Cd", "Cd", "Cd", "Cd", "Cd", "Te", "Te", "Te", "Te", "Te", "Zn", "Zn", "Zn", "Zn", "Te", "Te", "Te", "Zn", "Te", "Te", "Te", "Zr", "Zr", "Zr", "Zr", "Cu", "Cu", "Cu", "Cu", "Cu", "Cu", "Cu", "Cu", "Cu", "Cu", "Cu", "Cu", "Cu", "Cu", "Cu", "Cu", "Cu", "Cu", "Cu", "Cu", "Zr", "Zr", "Zr", "Zr", "Cu", "Cu", "Cu", "Cu", "Cu", "Cu", "Cu", "Cu", "Cu", "Cu", "Cu", "Cu", "Cu", "Cu", "Cu", "Cu", "Cu", "Cu", "Cu", "Cu", "Zr", "Zr", "Zr", "Zr", "Cu", "Cu", "Cu", "Cu", "Cu", "Cu", "Cu", "Cu", "Cu", "Cu", "Cu", "Cu", "Cu", "Cu", "Cu", "Cu", "Cu", "Cu", "Cu", "Cu"], "cartesian_positions_angstrom": [[-2.236, 11.338, -17.29], [2.232, 9.122, -17.257], [-4.484, 6.888, -17.22], [0.014, 4.642, -17.203], [-6.706, 5.207, -16.472], [-4.49, 4.083, -16.47], [-4.442, 9.671, -16.47], [-2.244, 8.514, -16.446], [2.248, 6.395, -16.388], [0.028, 7.407, -16.375], [-0.047, 1.856, -16.366], [-2.221, 2.955, -16.354], [-2.3, 5.726, -15.692], [-0.138, 10.234, -15.685], [-4.335, 12.452, -15.682], [-6.649, 8.057, -15.618], [-6.212, 3.472, -14.83], [-2.712, 10.243, -14.81], [-5.012, 5.795, -14.776], [-3.979, 7.956, -14.739], [0.634, 5.73, -14.608], [1.676, 8.028, -14.594], [-1.678, 1.309, -14.565], [-0.549, 3.577, -14.575], [-5.45, 10.282, -14.066], [-7.686, 5.806, -14.055], [-3.465, 3.561, -14.048], [-1.215, 7.875, -14.04], [0.571, 9.865, -13.009], [3.859, 8.404, -12.939], [1.599, 3.977, -12.826], [-1.619, 5.309, -12.609], [-3.19, 9.328, -12.365], [-5.823, 4.18, -12.348], [-4.219, 6.632, -12.309], [2.039, 6.252, -11.129], [-6.895, 6.782, -10.638], [-2.209, 11.152, -10.177], [-4.344, 6.676, -9.384], [-0.149, 6.718, -9.407], [-0.318, 2.254, -9.321], [-4.13, 2.173, -9.316], [-4.731, 11.229, -9.184], [-4.449, 4.34, -7.84], [-4.472, 8.951, -7.806], [-0.014, 0.141, -7.795], [0.0, 4.515, -7.926], [0.04, 8.869, -7.891], [-6.702, 4.468, -6.376], [2.234, 4.468, -6.376], [2.234, 8.936, -6.376], [-2.234, 4.468, -6.376], [-2.234, 8.936, -6.376], [-2.234, 11.169, -4.653], [-6.702, 6.702, -4.653], [2.234, 6.702, -4.653], [-2.234, 2.234, -4.653], [-2.234, 6.702, -4.653], [0.0, 11.169, -2.929], [-4.468, 6.702, -2.929], [-4.468, 11.169, -2.929], [0.0, 2.234, -2.929], [0.0, 6.702, -2.929], [-4.468, 4.468, -1.464], [-4.468, 8.936, -1.464], [0.0, 0.0, -1.464], [0.0, 4.468, -1.464], [0.0, 8.936, -1.464], [-6.702, 4.468, 0.0], [2.234, 4.468, 0.0], [2.234, 8.936, 0.0], [-2.234, 4.468, 0.0], [-2.234, 8.936, 0.0], [-2.234, 11.169, 1.724], [-6.702, 6.702, 1.724], [2.234, 6.702, 1.724], [-2.234, 2.234, 1.724], [-2.234, 6.702, 1.724], [0.0, 11.169, 3.447], [-4.468, 6.702, 3.447], [-4.468, 11.169, 3.447], [0.0, 2.234, 3.447], [0.0, 6.702, 3.447], [-4.468, 4.468, 4.912], [-4.468, 8.936, 4.912], [0.0, 0.0, 4.912], [0.0, 4.468, 4.912], [0.0, 8.936, 4.912], [-6.702, 4.468, 6.376], [2.234, 4.468, 6.376], [2.234, 8.936, 6.376], [-2.234, 4.468, 6.376], [-2.234, 8.936, 6.376], [-2.033, 11.154, 8.096], [-6.623, 6.722, 8.126], [2.344, 6.705, 8.026], [-2.261, 2.226, 8.111], [-2.44, 6.722, 8.087], [0.0, 6.696, 9.568], [-4.355, 11.103, 9.739], [-4.516, 6.577, 9.959], [-0.022, 2.244, 9.852], [0.064, 11.136, 9.997], [-4.632, 8.859, 11.123], [-4.332, 13.34, 11.124], [-0.186, 4.605, 11.155], [-0.135, 8.704, 11.261], [2.339, 8.174, 12.519], [-1.984, 6.015, 12.69], [1.964, 4.225, 12.725], [-0.378, 10.746, 12.738], [-6.613, 4.371, 12.887], [-3.343, 9.354, 13.519], [-1.584, 2.601, 13.669], [-0.667, 8.301, 14.18], [-3.809, 4.358, 14.383], [3.198, 6.373, 14.48], [-7.826, 6.478, 14.508], [3.013, 9.151, 14.962], [-1.4, 11.344, 14.982], [-3.424, 7.099, 15.027], [0.911, 10.461, 15.015], [-3.437, 12.655, 15.103], [-1.201, 5.791, 15.158], [-5.622, 8.033, 15.174], [1.011, 4.914, 15.183], [1.094, 7.555, 16.16], [-1.16, 3.353, 16.145], [-3.433, 9.949, 16.158], [-5.702, 5.495, 16.199], [-0.654, 9.817, 16.744], [-1.74, 7.599, 16.783], [3.81, 7.642, 16.779], [-2.955, 5.41, 16.79], [-4.112, 3.168, 16.797], [0.376, 0.91, 16.815], [1.553, 3.181, 16.871], [-6.208, 9.804, 16.896], [2.078, 9.859, 17.597], [-2.323, 12.105, 17.638], [-4.544, 7.613, 17.652], [-0.09, 5.429, 17.672], [-4.537, 10.452, 18.458], [-6.859, 5.938, 18.466], [-0.092, 8.195, 18.451], [-2.376, 3.723, 18.426], [2.17, 7.087, 18.474], [-0.155, 2.594, 18.446], [-2.312, 9.294, 18.429], [-4.589, 4.836, 18.469], [-2.352, 6.51, 19.272], [-0.116, 10.973, 19.263], [2.135, 4.256, 19.301], [4.329, 8.748, 19.267], [-0.687, 4.266, 20.15], [1.568, 8.754, 20.148], [-5.157, 6.505, 20.138], [-2.877, 10.963, 20.144], [0.474, 6.526, 20.161], [-1.811, 2.043, 20.135], [-4.003, 8.752, 20.132], [-6.26, 4.281, 20.148], [0.987, 2.036, 20.948], [3.26, 6.503, 20.957], [-3.46, 4.276, 20.944], [-1.221, 8.751, 20.949], [1.029, 4.813, 21.728], [3.248, 9.296, 21.76], [-3.464, 7.068, 21.726], [-1.22, 11.543, 21.75], [-1.239, 5.974, 21.723], [0.994, 10.427, 21.766], [-5.692, 8.181, 21.735], [-3.461, 12.641, 21.746], [-5.704, 5.39, 22.619], [-3.459, 9.867, 22.628], [-1.239, 3.136, 22.582], [1.012, 7.639, 22.581], [-4.049, 3.192, 23.449], [-1.821, 7.658, 23.422], [0.482, 0.891, 23.44], [2.713, 5.356, 23.445], [-2.909, 5.417, 23.424], [-0.704, 9.896, 23.462], [1.591, 3.128, 23.436], [3.828, 7.59, 23.436]]}, "structure_relaxed_in_r2scan": {"lattice_angstrom": [[4.468, 8.936, 0.0], [-8.936, 4.468, 0.0], [2.108, -5.976, 41.48]], "species": ["Zr", "Zr", "Zr", "Zr", "Cu", "Cu", "Cu", "Cu", "Cu", "Cu", "Cu", "Cu", "Cu", "Cu", "Cu", "Cu", "Cu", "Cu", "Cu", "Cu", "Cu", "Cu", "Cu", "Cu", "Zr", "Zr", "Zr", "Zr", "Te", "Te", "Cd", "Te", "Te", "Te", "Zr", "Cd", "Cd", "Cd", "Te", "Te", "Te", "Te", "Te", "Zn", "Zn", "Zn", "Zn", "Zn", "Te", "Te", "Te", "Te", "Te", "Cd", "Cd", "Cd", "Cd", "Cd", "Te", "Te", "Te", "Te", "Te", "Zn", "Zn", "Zn", "Zn", "Zn", "Te", "Te", "Te", "Te", "Te", "Cd", "Cd", "Cd", "Cd", "Cd", "Te", "Te", "Te", "Te", "Te", "Zn", "Zn", "Zn", "Zn", "Zn", "Te", "Te", "Te", "Te", "Te", "Cd", "Cd", "Cd", "Cd", "Cd", "Te", "Te", "Te", "Te", "Te", "Zn", "Zn", "Zn", "Zn", "Te", "Te", "Te", "Zn", "Te", "Te", "Te", "Zr", "Zr", "Zr", "Zr", "Cu", "Cu", "Cu", "Cu", "Cu", "Cu", "Cu", "Cu", "Cu", "Cu", "Cu", "Cu", "Cu", "Cu", "Cu", "Cu", "Cu", "Cu", "Cu", "Cu", "Zr", "Zr", "Zr", "Zr", "Cu", "Cu", "Cu", "Cu", "Cu", "Cu", "Cu", "Cu", "Cu", "Cu", "Cu", "Cu", "Cu", "Cu", "Cu", "Cu", "Cu", "Cu", "Cu", "Cu", "Zr", "Zr", "Zr", "Zr", "Cu", "Cu", "Cu", "Cu", "Cu", "Cu", "Cu", "Cu", "Cu", "Cu", "Cu", "Cu", "Cu", "Cu", "Cu", "Cu", "Cu", "Cu", "Cu", "Cu"], "cartesian_positions_angstrom": [[-2.24, 11.349, -17.299], [2.23, 9.136, -17.308], [-4.487, 6.901, -17.278], [0.007, 4.668, -17.261], [-6.709, 5.21, -16.474], [-4.505, 4.087, -16.468], [-4.444, 9.686, -16.477], [-2.251, 8.541, -16.445], [2.231, 6.402, -16.392], [0.018, 7.421, -16.352], [-0.045, 1.873, -16.358], [-2.224, 2.978, -16.333], [-2.312, 5.755, -15.69], [-0.115, 10.25, -15.674], [-4.358, 12.473, -15.684], [-6.668, 8.071, -15.611], [-6.221, 3.493, -14.821], [-2.737, 10.264, -14.807], [-5.004, 5.823, -14.811], [-4.002, 7.966, -14.766], [0.629, 5.737, -14.611], [1.669, 8.034, -14.596], [-1.666, 1.323, -14.569], [-0.55, 3.576, -14.569], [-5.484, 10.289, -14.07], [-7.671, 5.818, -14.038], [-3.52, 3.571, -14.012], [-1.238, 7.935, -14.02], [0.598, 9.861, -12.966], [3.85, 8.415, -12.947], [1.602, 3.979, -12.797], [-1.597, 5.321, -12.692], [-3.228, 9.331, -12.364], [-5.85, 4.182, -12.301], [-4.201, 6.605, -12.358], [2.029, 6.225, -11.103], [-6.854, 6.8, -10.618], [-2.231, 11.157, -10.148], [-4.298, 6.665, -9.392], [-0.178, 6.71, -9.4], [-0.307, 2.248, -9.345], [-4.154, 2.161, -9.293], [-4.746, 11.231, -9.156], [-4.457, 4.34, -7.837], [-4.47, 8.938, -7.805], [-0.011, 0.168, -7.785], [0.0, 4.499, -7.925], [0.034, 8.863, -7.879], [-6.702, 4.468, -6.376], [2.234, 4.468, -6.376], [2.234, 8.936, -6.376], [-2.234, 4.468, -6.376], [-2.234, 8.936, -6.376], [-2.234, 11.169, -4.653], [-6.702, 6.702, -4.653], [2.234, 6.702, -4.653], [-2.234, 2.234, -4.653], [-2.234, 6.702, -4.653], [0.0, 11.169, -2.929], [-4.468, 6.702, -2.929], [-4.468, 11.169, -2.929], [0.0, 2.234, -2.929], [0.0, 6.702, -2.929], [-4.468, 4.468, -1.464], [-4.468, 8.936, -1.464], [0.0, 0.0, -1.464], [0.0, 4.468, -1.464], [0.0, 8.936, -1.464], [-6.702, 4.468, 0.0], [2.234, 4.468, 0.0], [2.234, 8.936, 0.0], [-2.234, 4.468, 0.0], [-2.234, 8.936, 0.0], [-2.234, 11.169, 1.724], [-6.702, 6.702, 1.724], [2.234, 6.702, 1.724], [-2.234, 2.234, 1.724], [-2.234, 6.702, 1.724], [0.0, 11.169, 3.447], [-4.468, 6.702, 3.447], [-4.468, 11.169, 3.447], [0.0, 2.234, 3.447], [0.0, 6.702, 3.447], [-4.468, 4.468, 4.912], [-4.468, 8.936, 4.912], [0.0, 0.0, 4.912], [0.0, 4.468, 4.912], [0.0, 8.936, 4.912], [-6.702, 4.468, 6.376], [2.234, 4.468, 6.376], [2.234, 8.936, 6.376], [-2.234, 4.468, 6.376], [-2.234, 8.936, 6.376], [-2.038, 11.154, 8.104], [-6.632, 6.717, 8.122], [2.336, 6.706, 8.026], [-2.28, 2.226, 8.109], [-2.448, 6.715, 8.081], [-0.011, 6.708, 9.556], [-4.374, 11.082, 9.744], [-4.52, 6.518, 9.937], [-0.038, 2.263, 9.835], [0.062, 11.145, 10.006], [-4.665, 8.814, 11.092], [-4.408, 13.341, 11.11], [-0.177, 4.623, 11.16], [-0.229, 8.708, 11.262], [2.26, 8.138, 12.548], [-1.973, 5.967, 12.696], [1.971, 4.213, 12.741], [-0.404, 10.757, 12.72], [-6.668, 4.351, 12.891], [-3.371, 9.323, 13.518], [-1.569, 2.557, 13.671], [-0.69, 8.326, 14.183], [-3.798, 4.347, 14.414], [3.205, 6.37, 14.502], [-7.806, 6.47, 14.517], [3.015, 9.122, 14.955], [-1.413, 11.334, 14.993], [-3.44, 7.131, 15.051], [0.912, 10.457, 15.02], [-3.454, 12.639, 15.11], [-1.207, 5.806, 15.168], [-5.639, 8.041, 15.188], [1.0, 4.929, 15.206], [1.082, 7.541, 16.189], [-1.174, 3.346, 16.136], [-3.459, 9.955, 16.168], [-5.686, 5.493, 16.188], [-0.671, 9.812, 16.743], [-1.765, 7.604, 16.782], [3.809, 7.642, 16.795], [-2.956, 5.414, 16.795], [-4.119, 3.148, 16.8], [0.359, 0.903, 16.825], [1.53, 3.189, 16.888], [-6.225, 9.788, 16.915], [2.075, 9.832, 17.638], [-2.337, 12.098, 17.685], [-4.573, 7.597, 17.702], [-0.119, 5.421, 17.706], [-4.559, 10.446, 18.473], [-6.874, 5.929, 18.461], [-0.114, 8.192, 18.454], [-2.389, 3.714, 18.426], [2.154, 7.08, 18.476], [-0.176, 2.589, 18.443], [-2.336, 9.281, 18.434], [-4.598, 4.822, 18.465], [-2.364, 6.508, 19.278], [-0.131, 10.956, 19.263], [2.111, 4.253, 19.31], [4.317, 8.737, 19.276], [-0.709, 4.254, 20.166], [1.548, 8.738, 20.167], [-5.174, 6.489, 20.151], [-2.899, 10.95, 20.161], [0.46, 6.521, 20.17], [-1.824, 2.042, 20.145], [-4.022, 8.754, 20.151], [-6.27, 4.287, 20.164], [0.969, 2.038, 20.94], [3.237, 6.494, 20.964], [-3.472, 4.267, 20.951], [-1.238, 8.753, 20.956], [1.015, 4.801, 21.736], [3.238, 9.289, 21.761], [-3.473, 7.055, 21.729], [-1.231, 11.536, 21.751], [-1.258, 5.971, 21.732], [0.966, 10.424, 21.762], [-5.72, 8.179, 21.737], [-3.495, 12.642, 21.741], [-5.726, 5.382, 22.636], [-3.475, 9.873, 22.658], [-1.255, 3.135, 22.592], [0.991, 7.626, 22.59], [-4.067, 3.182, 23.46], [-1.839, 7.651, 23.434], [0.468, 0.891, 23.453], [2.696, 5.356, 23.46], [-2.93, 5.406, 23.434], [-0.721, 9.885, 23.476], [1.569, 3.118, 23.454], [3.808, 7.588, 23.458]]}}, {"contact_face": "(100)", "contact_strains_percent": [3.5, 3.5], "area_angstrom2": 99.8, "formula": "Cd20Cu79Te47Zn20Zr21", "electron_barrier_eV": 0.8, "hole_barrier_eV": 0.68, "interface_energy_J_per_m2": 0.55, "depth_of_the_deepest_atom_whose_bonding_differs_from_the_bulks_angstrom": 3.5, "k_mesh": [4, 4, 1], "largest_force_eV_per_angstrom": 0.071, "relaxation_settled": true, "thickest_mixed_layer_angstrom": 1.3, "contact_atoms": 100, "contact_atoms_over_3.6_angstrom_from_the_semiconductors": 71, "structure_from_the_learned_potential": {"lattice_angstrom": [[4.468, 8.936, 0.0], [-8.936, 4.468, 0.0], [-2.607, -2.545, 41.857]], "species": ["Zr", "Zr", "Zr", "Zr", "Cu", "Cu", "Cu", "Cu", "Cu", "Cu", "Cu", "Cu", "Cu", "Cu", "Cu", "Cu", "Cu", "Cu", "Cu", "Cu", "Cu", "Cu", "Cu", "Zr", "Zr", "Zr", "Zr", "Te", "Te", "Te", "Te", "Te", "Cd", "Te", "Cd", "Cd", "Cd", "Cd", "Te", "Te", "Te", "Te", "Te", "Zn", "Zn", "Zn", "Zn", "Zn", "Te", "Te", "Te", "Te", "Te", "Cd", "Cd", "Cd", "Cd", "Cd", "Te", "Te", "Te", "Te", "Te", "Zn", "Zn", "Zn", "Zn", "Zn", "Te", "Te", "Te", "Te", "Te", "Cd", "Cd", "Cd", "Cd", "Cd", "Te", "Te", "Te", "Te", "Te", "Zn", "Zn", "Zn", "Zn", "Zn", "Te", "Te", "Te", "Te", "Te", "Cd", "Cd", "Cd", "Cd", "Cd", "Te", "Te", "Te", "Te", "Te", "Zn", "Zn", "Zn", "Zn", "Te", "Te", "Zr", "Te", "Te", "Te", "Te", "Zn", "Zr", "Zr", "Zr", "Zr", "Cu", "Cu", "Cu", "Cu", "Cu", "Cu", "Cu", "Cu", "Cu", "Cu", "Cu", "Cu", "Cu", "Cu", "Cu", "Cu", "Cu", "Cu", "Cu", "Cu", "Zr", "Zr", "Zr", "Zr", "Cu", "Cu", "Cu", "Cu", "Cu", "Cu", "Cu", "Cu", "Cu", "Cu", "Cu", "Cu", "Cu", "Cu", "Cu", "Cu", "Cu", "Cu", "Cu", "Cu", "Zr", "Zr", "Zr", "Zr", "Cu", "Cu", "Cu", "Cu", "Cu", "Cu", "Cu", "Cu", "Cu", "Cu", "Cu", "Cu", "Cu", "Cu", "Cu", "Cu", "Cu", "Cu", "Cu", "Cu"], "cartesian_positions_angstrom": [[-1.397, 9.849, -17.42], [-3.623, 5.354, -17.36], [3.147, 7.578, -17.337], [0.942, 3.144, -17.269], [0.373, 7.597, -16.638], [-5.28, 7.471, -16.584], [1.488, 9.848, -16.606], [-0.827, 5.381, -16.526], [-1.92, 3.178, -16.479], [-6.432, 5.326, -16.411], [-2.998, 11.967, -16.397], [-4.089, 9.755, -16.367], [1.768, 5.601, -15.922], [-4.703, 2.989, -15.893], [-0.367, 1.091, -15.857], [-2.288, 7.632, -15.847], [-0.227, 9.232, -15.086], [-2.585, 4.95, -14.854], [-0.041, 3.722, -14.834], [2.029, 8.167, -14.831], [-4.898, 11.318, -14.723], [-4.872, 5.95, -14.665], [-7.338, 6.378, -14.345], [-5.779, 8.649, -14.209], [-2.332, 10.273, -14.139], [-2.736, 2.091, -14.075], [-0.18, 6.476, -14.074], [-5.218, 3.699, -13.354], [-0.402, 0.315, -13.32], [-3.186, 7.537, -13.272], [0.15, 9.003, -12.563], [-1.484, 4.233, -12.54], [-4.557, 10.926, -12.121], [1.782, 5.402, -12.07], [-6.852, 6.839, -11.724], [-1.976, 10.898, -11.035], [-2.123, 1.83, -10.859], [-2.238, 6.487, -10.563], [-4.741, 6.686, -9.436], [0.202, 2.215, -9.387], [-4.403, 11.181, -9.273], [-4.374, 2.25, -9.196], [0.146, 6.752, -9.251], [-4.484, 4.564, -7.817], [-4.478, 8.899, -7.889], [0.026, 0.031, -7.858], [0.007, 4.502, -7.868], [-0.022, 8.897, -7.777], [-6.702, 4.468, -6.376], [2.234, 4.468, -6.376], [2.234, 8.936, -6.376], [-2.234, 4.468, -6.376], [-2.234, 8.936, -6.376], [-2.234, 11.169, -4.653], [-6.702, 6.702, -4.653], [2.234, 6.702, -4.653], [-2.234, 2.234, -4.653], [-2.234, 6.702, -4.653], [0.0, 11.169, -2.929], [-4.468, 6.702, -2.929], [-4.468, 11.169, -2.929], [0.0, 2.234, -2.929], [0.0, 6.702, -2.929], [-4.468, 4.468, -1.464], [-4.468, 8.936, -1.464], [0.0, 0.0, -1.464], [0.0, 4.468, -1.464], [0.0, 8.936, -1.464], [-6.702, 4.468, 0.0], [2.234, 4.468, 0.0], [2.234, 8.936, 0.0], [-2.234, 4.468, 0.0], [-2.234, 8.936, 0.0], [-2.234, 11.169, 1.724], [-6.702, 6.702, 1.724], [2.234, 6.702, 1.724], [-2.234, 2.234, 1.724], [-2.234, 6.702, 1.724], [0.0, 11.169, 3.447], [-4.468, 6.702, 3.447], [-4.468, 11.169, 3.447], [0.0, 2.234, 3.447], [0.0, 6.702, 3.447], [-4.468, 4.468, 4.912], [-4.468, 8.936, 4.912], [0.0, 0.0, 4.912], [0.0, 4.468, 4.912], [0.0, 8.936, 4.912], [-6.702, 4.468, 6.376], [2.234, 4.468, 6.376], [2.234, 8.936, 6.376], [-2.234, 4.468, 6.376], [-2.234, 8.936, 6.376], [-2.231, 11.164, 8.152], [-6.883, 6.702, 8.138], [2.428, 6.712, 8.029], [-2.235, 2.24, 8.138], [-2.177, 6.7, 8.039], [0.1, 6.807, 9.641], [-4.445, 11.269, 9.875], [-4.425, 6.403, 9.768], [-0.094, 2.163, 9.938], [0.003, 10.989, 9.995], [-4.612, 8.84, 10.568], [0.084, 4.536, 10.874], [-0.141, 8.752, 11.502], [-4.29, 3.867, 11.948], [-6.959, 4.874, 12.464], [-6.591, 8.655, 12.504], [-4.398, 6.558, 12.777], [-2.961, 9.17, 12.876], [-1.333, 5.61, 12.948], [2.11, 7.849, 12.984], [-0.169, 10.957, 14.109], [-4.458, 13.307, 14.203], [-0.599, 8.109, 14.431], [-5.286, 10.284, 14.594], [-7.245, 6.767, 14.648], [-3.018, 4.217, 14.782], [-6.152, 4.14, 15.026], [-2.532, 10.712, 15.236], [-0.288, 4.219, 15.291], [-1.105, 1.827, 15.332], [-3.393, 8.204, 15.326], [1.093, 6.115, 15.419], [-4.673, 6.22, 15.407], [2.356, 8.484, 15.462], [-1.707, 6.273, 16.414], [-3.958, 12.672, 16.436], [0.826, 10.442, 16.428], [-6.15, 8.471, 16.471], [-1.7, 8.955, 16.969], [-6.308, 5.591, 17.026], [0.544, 7.863, 17.04], [-3.95, 10.003, 17.052], [-1.776, 3.402, 17.068], [2.767, 6.712, 17.108], [0.468, 2.392, 17.116], [-4.078, 4.571, 17.188], [-1.705, 11.751, 17.802], [0.508, 5.084, 17.882], [-3.973, 7.302, 17.905], [2.817, 9.496, 17.969], [-2.278, 5.074, 18.707], [-6.747, 7.263, 18.724], [-0.05, 9.526, 18.69], [-4.469, 11.701, 18.736], [-3.405, 2.809, 18.693], [-7.892, 5.048, 18.696], [-1.152, 7.325, 18.718], [-5.616, 9.524, 18.757], [1.629, 7.287, 19.55], [-2.816, 9.555, 19.513], [-0.616, 2.857, 19.554], [-5.156, 5.044, 19.55], [1.625, 10.082, 20.418], [-2.816, 12.32, 20.37], [-0.608, 5.625, 20.41], [-5.095, 7.843, 20.421], [3.89, 8.931, 20.427], [-0.611, 11.199, 20.386], [1.617, 4.495, 20.398], [-2.827, 6.744, 20.402], [-7.325, 6.173, 21.233], [-2.861, 3.943, 21.173], [-5.087, 10.637, 21.242], [-0.59, 8.422, 21.211], [-1.137, 1.685, 22.01], [-5.656, 3.944, 22.01], [1.079, 6.177, 22.025], [-3.398, 8.434, 21.989], [2.224, 8.394, 22.03], [-2.31, 10.652, 21.999], [-0.043, 3.926, 22.017], [-4.531, 6.152, 21.978], [-6.235, 8.403, 22.85], [-1.702, 6.181, 22.84], [-3.96, 12.865, 22.839], [0.523, 10.646, 22.89], [2.726, 6.705, 23.786], [-1.714, 9.007, 23.673], [0.514, 2.28, 23.78], [-3.978, 4.481, 23.663], [-3.987, 10.089, 23.738], [0.541, 7.912, 23.678], [-6.193, 5.631, 23.727], [-1.773, 3.353, 23.612]]}, "structure_relaxed_in_r2scan": {"lattice_angstrom": [[4.468, 8.936, 0.0], [-8.936, 4.468, 0.0], [-2.615, -2.531, 41.856]], "species": ["Zr", "Zr", "Zr", "Zr", "Cu", "Cu", "Cu", "Cu", "Cu", "Cu", "Cu", "Cu", "Cu", "Cu", "Cu", "Cu", "Cu", "Cu", "Cu", "Cu", "Cu", "Cu", "Cu", "Zr", "Zr", "Zr", "Zr", "Te", "Te", "Te", "Te", "Te", "Cd", "Te", "Cd", "Cd", "Cd", "Cd", "Te", "Te", "Te", "Te", "Te", "Zn", "Zn", "Zn", "Zn", "Zn", "Te", "Te", "Te", "Te", "Te", "Cd", "Cd", "Cd", "Cd", "Cd", "Te", "Te", "Te", "Te", "Te", "Zn", "Zn", "Zn", "Zn", "Zn", "Te", "Te", "Te", "Te", "Te", "Cd", "Cd", "Cd", "Cd", "Cd", "Te", "Te", "Te", "Te", "Te", "Zn", "Zn", "Zn", "Zn", "Zn", "Te", "Te", "Te", "Te", "Te", "Cd", "Cd", "Cd", "Cd", "Cd", "Te", "Te", "Te", "Te", "Te", "Zn", "Zn", "Zn", "Zn", "Te", "Te", "Zr", "Te", "Te", "Te", "Te", "Zn", "Zr", "Zr", "Zr", "Zr", "Cu", "Cu", "Cu", "Cu", "Cu", "Cu", "Cu", "Cu", "Cu", "Cu", "Cu", "Cu", "Cu", "Cu", "Cu", "Cu", "Cu", "Cu", "Cu", "Cu", "Zr", "Zr", "Zr", "Zr", "Cu", "Cu", "Cu", "Cu", "Cu", "Cu", "Cu", "Cu", "Cu", "Cu", "Cu", "Cu", "Cu", "Cu", "Cu", "Cu", "Cu", "Cu", "Cu", "Cu", "Zr", "Zr", "Zr", "Zr", "Cu", "Cu", "Cu", "Cu", "Cu", "Cu", "Cu", "Cu", "Cu", "Cu", "Cu", "Cu", "Cu", "Cu", "Cu", "Cu", "Cu", "Cu", "Cu", "Cu"], "cartesian_positions_angstrom": [[-1.369, 9.845, -17.424], [-3.612, 5.332, -17.392], [3.132, 7.563, -17.367], [0.951, 3.12, -17.27], [0.371, 7.605, -16.65], [-5.241, 7.458, -16.564], [1.486, 9.812, -16.618], [-0.833, 5.368, -16.528], [-1.902, 3.169, -16.488], [-6.411, 5.333, -16.424], [-3.019, 11.97, -16.426], [-4.076, 9.755, -16.384], [1.741, 5.606, -15.934], [-4.717, 2.983, -15.89], [-0.368, 1.073, -15.848], [-2.295, 7.633, -15.84], [-0.214, 9.218, -15.058], [-2.577, 4.934, -14.847], [-0.038, 3.723, -14.821], [2.049, 8.16, -14.834], [-4.883, 11.332, -14.762], [-4.88, 5.952, -14.63], [-7.346, 6.388, -14.389], [-5.804, 8.683, -14.235], [-2.352, 10.289, -14.198], [-2.726, 2.072, -14.126], [-0.161, 6.507, -14.107], [-5.189, 3.686, -13.345], [-0.417, 0.33, -13.321], [-3.199, 7.558, -13.284], [0.144, 9.011, -12.54], [-1.476, 4.21, -12.542], [-4.555, 10.914, -12.136], [1.78, 5.424, -12.097], [-6.891, 6.839, -11.792], [-1.979, 10.882, -11.037], [-2.137, 1.821, -10.797], [-2.228, 6.46, -10.564], [-4.732, 6.683, -9.452], [0.224, 2.21, -9.386], [-4.386, 11.178, -9.272], [-4.391, 2.248, -9.181], [0.158, 6.755, -9.25], [-4.481, 4.578, -7.819], [-4.474, 8.89, -7.893], [0.029, 0.03, -7.856], [0.002, 4.508, -7.867], [-0.026, 8.89, -7.772], [-6.702, 4.468, -6.376], [2.234, 4.468, -6.376], [2.234, 8.936, -6.376], [-2.234, 4.468, -6.376], [-2.234, 8.936, -6.376], [-2.234, 11.169, -4.653], [-6.702, 6.702, -4.653], [2.234, 6.702, -4.653], [-2.234, 2.234, -4.653], [-2.234, 6.702, -4.653], [0.0, 11.169, -2.929], [-4.468, 6.702, -2.929], [-4.468, 11.169, -2.929], [0.0, 2.234, -2.929], [0.0, 6.702, -2.929], [-4.468, 4.468, -1.464], [-4.468, 8.936, -1.464], [0.0, 0.0, -1.464], [0.0, 4.468, -1.464], [0.0, 8.936, -1.464], [-6.702, 4.468, 0.0], [2.234, 4.468, 0.0], [2.234, 8.936, 0.0], [-2.234, 4.468, 0.0], [-2.234, 8.936, 0.0], [-2.234, 11.169, 1.724], [-6.702, 6.702, 1.724], [2.234, 6.702, 1.724], [-2.234, 2.234, 1.724], [-2.234, 6.702, 1.724], [0.0, 11.169, 3.447], [-4.468, 6.702, 3.447], [-4.468, 11.169, 3.447], [0.0, 2.234, 3.447], [0.0, 6.702, 3.447], [-4.468, 4.468, 4.912], [-4.468, 8.936, 4.912], [0.0, 0.0, 4.912], [0.0, 4.468, 4.912], [0.0, 8.936, 4.912], [-6.702, 4.468, 6.376], [2.234, 4.468, 6.376], [2.234, 8.936, 6.376], [-2.234, 4.468, 6.376], [-2.234, 8.936, 6.376], [-2.231, 11.159, 8.148], [-6.896, 6.704, 8.134], [2.438, 6.707, 8.028], [-2.237, 2.241, 8.135], [-2.191, 6.701, 8.036], [0.09, 6.814, 9.64], [-4.435, 11.256, 9.865], [-4.43, 6.388, 9.752], [-0.11, 2.18, 9.932], [0.01, 10.994, 10.019], [-4.604, 8.828, 10.564], [0.082, 4.544, 10.895], [-0.098, 8.748, 11.486], [-4.293, 3.873, 11.944], [-6.924, 4.861, 12.455], [-6.578, 8.674, 12.51], [-4.386, 6.545, 12.812], [-2.948, 9.137, 12.904], [-1.282, 5.625, 13.017], [2.192, 7.958, 12.929], [-0.199, 10.995, 14.103], [-4.454, 13.338, 14.157], [-0.494, 8.133, 14.481], [-5.296, 10.307, 14.611], [-7.23, 6.752, 14.627], [-3.027, 4.212, 14.783], [-6.162, 4.142, 15.051], [-2.527, 10.709, 15.24], [-0.31, 4.187, 15.302], [-1.097, 1.808, 15.338], [-3.38, 8.187, 15.317], [1.099, 6.055, 15.466], [-4.68, 6.225, 15.42], [2.352, 8.47, 15.454], [-1.704, 6.262, 16.426], [-3.982, 12.693, 16.42], [0.838, 10.456, 16.409], [-6.134, 8.466, 16.465], [-1.705, 8.956, 16.961], [-6.309, 5.596, 17.048], [0.555, 7.855, 17.036], [-3.951, 9.996, 17.04], [-1.776, 3.379, 17.069], [2.766, 6.72, 17.12], [0.467, 2.375, 17.115], [-4.098, 4.557, 17.181], [-1.752, 11.747, 17.831], [0.506, 5.058, 17.918], [-3.962, 7.309, 17.924], [2.793, 9.478, 18.003], [-2.279, 5.065, 18.688], [-6.744, 7.266, 18.726], [-0.061, 9.516, 18.676], [-4.46, 11.689, 18.733], [-3.414, 2.804, 18.683], [-7.897, 5.044, 18.704], [-1.145, 7.319, 18.71], [-5.613, 9.526, 18.749], [1.626, 7.283, 19.553], [-2.824, 9.529, 19.506], [-0.606, 2.835, 19.554], [-5.152, 5.042, 19.539], [1.61, 10.083, 20.428], [-2.819, 12.317, 20.384], [-0.616, 5.615, 20.415], [-5.09, 7.849, 20.418], [3.89, 8.913, 20.429], [-0.609, 11.187, 20.382], [1.625, 4.491, 20.41], [-2.823, 6.735, 20.396], [-7.313, 6.167, 21.243], [-2.863, 3.938, 21.169], [-5.081, 10.625, 21.257], [-0.582, 8.416, 21.214], [-1.129, 1.682, 22.01], [-5.647, 3.944, 22.004], [1.082, 6.185, 22.023], [-3.39, 8.428, 21.986], [2.224, 8.392, 22.037], [-2.308, 10.633, 21.99], [-0.042, 3.911, 22.013], [-4.534, 6.147, 21.969], [-6.243, 8.389, 22.869], [-1.717, 6.168, 22.808], [-3.966, 12.863, 22.856], [0.511, 10.641, 22.888], [2.719, 6.713, 23.794], [-1.717, 9.001, 23.684], [0.504, 2.268, 23.795], [-3.979, 4.482, 23.664], [-3.989, 10.088, 23.741], [0.536, 7.912, 23.683], [-6.188, 5.632, 23.729], [-1.782, 3.348, 23.614]]}}], "notes_on_the_results": {"notes": ["in cells 1 and 2 the two interfaces together are rich in the semiconductor's anions, as the search could choose among a face's endings and add atoms; a real contact with fewer to draw on could have another barrier", "the search could add or remove atoms at the chemical potentials given, as if from a reservoir, and the interface energy includes what that gained; had the two crystals been their only source, with pure elements left over or the alloy's proportions shifted, the same cells would give 1.01 J/m², or less if those elements reacted in turn", "along (001) this ordered alloy is a stack of pure planes, and the search tried only three of each face's four endings, so which parent compound's layer meets the contact, and a surplus of up to a plane, may come from that limit or from only a slight preference"]}, "run_times": ["structure search with the learned potential PET-MAD, 2 runs (186 to 187 atoms): 1,234 to 1,237 s each on 16 vCPUs (AMD EPYC).", "r²SCAN relaxation in our DFT code, 2 runs (186 to 187 atoms): 245 to 254 s each on 60 vCPUs (Intel Xeon).", "r²SCAN single point in our DFT code (186 atoms): 2,872 s on 60 vCPUs (Intel Xeon).", "r²SCAN single point in our DFT code (187 atoms): 404 s on 60 vCPUs (Intel Xeon)."]}